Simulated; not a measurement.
{"formula": "Sr2Mg12Au7", "space_group": "P-6", "property": "Mössbauer parameters", "of": {"nucleus": "197Au"}, "method": {"name": "r²SCAN", "program": "dft", "known_error": "Those of linear gold(I) were 11 to 38% too small, and those of square-planar gold(III) up to 1.9 mm/s off, most of all where the measured one is near zero."}, "notes": ["Spin–orbit coupling is left out, which can move the gradients at and beside Au. In our tests it moved some heavy elements' by next to nothing, and Bi's in Bi₂Se₃ by over half.", "The line was fitted to shifts from −1.47 to +2.45 mm/s, so one outside that range may be further off."], "caution": "Some of these results are doubtful; see the notes after them.", "values": {"sites": {"Au1": {"isomer_shift_mm_per_s": null, "quadrupole_splitting_mm_per_s": null}, "Au2": {"isomer_shift_mm_per_s": null, "quadrupole_splitting_mm_per_s": -0.61, "Vzz_1e21_V_per_m2": -5.75, "asymmetry": 0.13, "Vzz_axis": "at right angles to c"}, "Au3": {"isomer_shift_mm_per_s": null, "quadrupole_splitting_mm_per_s": -0.76, "Vzz_1e21_V_per_m2": -6.85, "asymmetry": 0.55, "Vzz_axis": "at right angles to c"}}}, "structure": {"cell": {"a": 11.094, "c": 4.256}, "sites": [["Sr", "1a", 0, 0, 0], ["Sr", "1d", "1/3", "2/3", 0.5], ["Mg", "3j", 0.1009, 0.3865, 0], ["Mg", "3j", 0.3898, 0.2119, 0], ["Mg", "3k", 0.0501, 0.7627, 0.5], ["Mg", "3k", 0.5427, 0.1145, 0.5], ["Au", "1e", "2/3", "1/3", 0], ["Au", "3j", 0.0736, 0.6177, 0], ["Au", "3k", 0.2552, 0.0417, 0.5]], "relaxed_in": "r²SCAN", "starting_structure": "a calculated one from the Alexandria database"}, "ground_state": {"method": "r²SCAN", "program": "dft", "energy_above_hull_meV_per_atom": 0, "magnetic_order": "none"}, "notes_on_the_results": {"notes": ["The parameters are for atoms at rest. Velocities are for the γ ray of 77.3 keV. The splitting has the sign of eQVzz, for the ground level's tabulated quadrupole moment Q of +547 mb (Stone, IAEA, INDC(NDS)-0833, 2021). A site's number counts its element's sites in the structure's order.", "At Au1 the isomer shift comes out as +6.37 mm/s.", "At Au1 the calculation gives a quadrupole splitting of −0.01 mm/s, from Vzz = −0.057 along c and η = 0 (a coarser mesh of k-points changes it by 0.04 mm/s), with Vzz in 10²¹ V/m². The mesh changes the quadrupole splitting by more than its size, so it isn't given as a value.", "At Au2 the isomer shift comes out as +6.33 mm/s.", "At Au3 the isomer shift comes out as +6.38 mm/s.", "At Au3, a coarser mesh of k-points changes the quadrupole splitting by 0.05 mm/s.", "By Löwdin's projections in the DFT code, Au1's d orbitals hold 9.85 electrons, and dxy + dx²−y² − (dxz + dyz)/2 − dz² is −0.01, with z along the axis of Vzz; Au2's d orbitals hold 9.81 electrons, and dxy + dx²−y² − (dxz + dyz)/2 − dz² is 0.00, with z along the axis of Vzz; Au3's d orbitals hold 9.81 electrons, and dxy + dx²−y² − (dxz + dyz)/2 − dz² is 0.00, with z along the axis of Vzz. These counts move charge from anions to cations, so they compare only between sites with like neighbours, and to about 0.03 electron. A positive imbalance makes Vzz more positive, but uneven p orbitals, which aren't counted, often outweigh it.", "The isomer shift is against a source in Pt, from the density at the nucleus by a straight line that is fitted to the measured shifts of 12 sites. It misses those by nearly a fifth of their range, so the shift isn't given as a value."]}, "run_times": {"this_property": ["r²SCAN single point with electric field gradients (21 atoms, 540 k-points): 5.2 min on 4 vCPUs (Intel Xeon).", "r²SCAN single point with electric field gradients on a coarser k-mesh as a check (21 atoms, 300 k-points): 2.8 min on 4 vCPUs (Intel Xeon).", "r²SCAN single point (21 atoms, 300 k-points): 55 s on 16 vCPUs (Intel Xeon).", "Together these used 47 vCPU-minutes."]}}